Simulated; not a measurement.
{"formula": "Y2Pt3GaSi4", "space_group": "P-4m2", "property": "orbital make-up of the electronic states", "method": {"name": "r²SCAN, with Löwdin's projections of the states", "program": "our DFT code", "known_error": "In our tests on 61 crystals, our DFT code and VASP agreed within 0.05 eV on a centre and 1 point on a share nine times in ten, but another choice of orbitals often changes a share by 10 to 60% of itself, and typically moves a centre by 0.1 eV, or by 0.3 for an early metal's d and 0.7 for a metal's p."}, "notes": ["Our DFT code projects the states on free atoms' orbitals, made orthogonal by Löwdin's method, and our own script averages over energy, so counts and shares are approximate.", "A shell's centre is the mean energy of the middle 80% of its filled states, over all its element's atoms, and its marks are the means around their 10% and 90% points. Its count includes its share of the bonds, so a formally empty shell has one too.", "Energies are from the Fermi level, and states are counted down to −12 eV, or −17 for Y 4d, Ga 4s, Ga 4p and Si 3p. A shell may have gaps between its marks, so its centre is a mean and needn't be a level. Weight in a distant band can pull a mark far out, and the centre too.", "Densities of states are of both spins, and are converged to about 5%, except beside narrow peaks and in dips. Those at the Fermi level are averaged over about 0.1 eV, so beside a steep edge they take in its tail.", "The rest of the states lies in shells that aren't named, such as most elements' outer s, or in no orbital, as between the atoms. Most metals' empty p shells aren't projected on, so their neighbours' counts and shares take in part of that weight.", "The d shell of Y is wide enough to take in part of the neighbours' states, so its weight in the filled states and at the Fermi level can be too high.", "These states are calculated without spin–orbit coupling, which would split Pt 5d."], "structure": {"cell": {"a": 4.124, "c": 10.124}, "sites": [["Y", "2g", 0, 0.5, 0.2519], ["Pt", "1a", 0, 0, 0], ["Pt", "2g", 0, 0.5, 0.6247], ["Ga", "1b", 0.5, 0.5, 0], ["Si", "1c", 0.5, 0.5, 0.5], ["Si", "1d", 0, 0, 0.5], ["Si", "2g", 0, 0.5, 0.8586]], "relaxed_in": "r²SCAN", "starting_structure": "a calculated one from the Alexandria database"}, "values": {"filled_shells": {"Y 4d": {"electrons_per_atom": 2.2, "centre_eV": -3.01, "lower_mark_eV": -8.4, "upper_mark_eV": -0.5}, "Pt 5d": {"electrons_per_atom": 8.9, "centre_eV": -4.75, "lower_mark_eV": -6.9, "upper_mark_eV": -2.3}, "Ga 4s": {"electrons_per_atom": 1.0, "centre_eV": -7.95, "lower_mark_eV": -11.5, "upper_mark_eV": -2.1}, "Ga 4p": {"electrons_per_atom": 2.3, "centre_eV": -4.97, "lower_mark_eV": -9.9, "upper_mark_eV": -1.3}, "Si 3p": {"electrons_per_atom": 2.9, "centre_eV": -4.41, "lower_mark_eV": -8.1, "upper_mark_eV": -1.1}}, "states_at_the_fermi_level_per_eV_per_atom": 0.3, "mean_states_per_eV_per_atom_in_ranges_from_the_fermi_level": {"−1.5 to 0 eV": 0.37, "−0.3 to 0 eV": 0.29, "0 to 0.3 eV": 0.28, "0 to 1.5 eV": 0.23}, "shares_at_the_fermi_level_percent": {"Y 4d": 31, "Si 3p": 28, "Pt 5d": 15, "Ga 4p": 5, "Ga 4s": 2, "the rest": 18}, "states_at_the_fermi_level_per_eV_per_atom_of_its_element": {"Y 4d": 0.47, "Pt 5d": 0.15, "Ga 4s": 0.069, "Ga 4p": 0.14, "Si 3p": 0.21}}, "ground_state": {"method": "r²SCAN", "program": "our DFT code", "energy_above_hull_meV_per_atom": 0, "magnetic_order": "none"}, "notes_on_the_results": {"notes": ["Within 1.5 eV of the Fermi level the density of states, per eV and atom and averaged over about 0.1 eV, is highest (0.56) at the lower end of that range. Within 1.5 eV of the Fermi level it is lowest (0.16) at +1.20 eV."]}, "run_times": {"this_property": ["Our DFT code, r²SCAN single point with density of states (10 atoms, 324 k-points, 1,792-point k-mesh for the density of states): 26 s on 16 vCPUs (AMD EPYC)."]}}